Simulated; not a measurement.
{"series": "The La–Sn system: Hall coefficients", "what_changes": "the structure, and the share of Sn where the formulas differ", "about": "These values are gathered from the members' own records, and the series may have further members that aren't given here. A pair of members is compared in the methods that have both. The methods disagree on it if two put it in opposite orders, each by more than any stated margin, and it's otherwise too close to tell if one is within that margin. Signs are counted likewise. A percentage is null where the mean size is within the margin. Agreement between methods doesn't show that they're right.", "quantities": [{"quantity": "the mean weak-field Hall coefficient at 295 K, for equal mean free paths, in 1e-10 m³/C", "methods_and_checks": ["Plane-wave PAW DFT, on perfect crystals at zero pressure, some of which may really be disordered, or stable only at another pressure or temperature. The main method is r²SCAN. Every method takes the main one's 0 K lattice. The transport is semiclassical, and the scattering isn't calculated: all states are assumed to have equal paths. The mean is a third of the Hall tensor's trace, and is negative for electrons. Our Hall coefficients missed their lab check, which was fixed beforehand for equal paths. In 15 nonmagnetic compounds at room temperature, two of them silicides and none an aluminide, the main method's differed from the measured ones by a median 59%, with one sign wrong, and 5 of 14 elements' signs were wrong too. For equal times the compounds' differed by 57%, with no sign wrong. With the phonons' own scattering they differed by 39%, with no sign wrong, in the 14 that gave a value. Most of the measurements are of films or were read off figures, and three doubtful ones were left out. Other studies of three of our worst misses, which we looked for only afterwards, differ from those used by up to tenfold and lie nearer to ours, so these figures may overstate our errors up to twofold."], "members": [{"member": "LaSn (Cmcm)", "note": "In HSE06 the program warned of a possible lower state, with a gap or unpaired spins, though true metals can get that warning too. None was searched for. In r²SCAN its ρλ differs 7.5-fold between directions, so a polycrystal's Hall coefficient can lie far from this mean.", "r²SCAN": 2.86, "PBEsol": 2.4, "LAK": 3.66, "HSE06": 3.37, "r²SCAN with spin–orbit coupling": 2.99}, {"member": "La3Sn4 (Cmcm)", "note": "In HSE06 the program warned of a possible lower state, with a gap or unpaired spins, though true metals can get that warning too. None was searched for.", "r²SCAN": 9.9, "PBEsol": 9.58, "LAK": 9.95, "HSE06": 9.75, "r²SCAN with spin–orbit coupling": 9.95}, {"member": "La3Sn5 (Cmcm)", "note": "In HSE06 the program warned of a possible lower state, with a gap or unpaired spins, though true metals can get that warning too. None was searched for.", "r²SCAN": -5.67, "PBEsol": -5.35, "LAK": -6.28, "HSE06": -6.96, "r²SCAN with spin–orbit coupling": -5.82}, {"member": "LaSn2 (Cmmm)", "note": "In HSE06 the program warned of a possible lower state, with a gap or unpaired spins, though true metals can get that warning too. None was searched for.", "r²SCAN": 1.96, "PBEsol": 2.01, "LAK": 2.44, "HSE06": 2.25, "r²SCAN with spin–orbit coupling": 3.31}, {"member": "La3Sn7 (Cmmm)", "note": "In r²SCAN its bands' parts of the mean Hall coefficient for equal paths nearly cancel, so unequal scattering could change even its sign.", "r²SCAN": 2.19, "PBEsol": 2.04, "LAK": 1.92, "HSE06": 2.61, "r²SCAN with spin–orbit coupling": 2.73}, {"member": "La2Sn5 (Cmmm)", "note": "For a field along at least one axis, the Hall coefficient's sign depends on the scattering. In r²SCAN its bands' parts of the mean Hall coefficient for equal paths nearly cancel, so unequal scattering could change even its sign. In r²SCAN its ρλ differs 2-fold between directions, so a polycrystal's Hall coefficient can lie far from this mean.", "r²SCAN": 4.76, "PBEsol": 2.87, "LAK": 4.42, "HSE06": 4.51, "r²SCAN with spin–orbit coupling": 6.17}, {"member": "LaSn3 (Pm-3m)", "r²SCAN": -0.887, "PBEsol": -0.241, "LAK": -0.86, "HSE06": -0.692, "r²SCAN with spin–orbit coupling": 0.786}], "agreement": {"margin": 0.05, "all methods": {"on_each_member's_sign": {"agree": 6, "disagree": 1}, "on_each_pair's_order": {"agree": 19, "disagree": 2}}, "PBEsol against r²SCAN": {"on_each_member's_sign": {"agree": 7, "disagree": 0}, "on_each_pair's_order": {"agree": 20, "disagree": 0, "too_close_to_tell": 1}, "mean_difference": -0.258, "mean_absolute_difference_as_percent_of_the_mean_size": 13.6, "mean_absolute_difference_in_changes_between_members_as_percent_of_their_mean_size": 16.2}, "LAK against r²SCAN": {"on_each_member's_sign": {"agree": 7, "disagree": 0}, "on_each_pair's_order": {"agree": 20, "disagree": 1}, "mean_difference": 0.0196, "mean_absolute_difference_as_percent_of_the_mean_size": 9.1, "mean_absolute_difference_in_changes_between_members_as_percent_of_their_mean_size": 10.5}, "HSE06 against r²SCAN": {"on_each_member's_sign": {"agree": 7, "disagree": 0}, "on_each_pair's_order": {"agree": 21, "disagree": 0}, "mean_difference": -0.0393, "mean_absolute_difference_as_percent_of_the_mean_size": 11.0, "mean_absolute_difference_in_changes_between_members_as_percent_of_their_mean_size": 12.2}, "r²SCAN with spin–orbit coupling against r²SCAN": {"on_each_member's_sign": {"agree": 6, "disagree": 1}, "on_each_pair's_order": {"agree": 19, "disagree": 2}, "mean_difference": 0.715, "mean_absolute_difference_as_percent_of_the_mean_size": 18.8, "mean_absolute_difference_in_changes_between_members_as_percent_of_their_mean_size": 16.0}}}, {"quantity": "the mean weak-field Hall coefficient at 295 K, for equal relaxation times, in 1e-10 m³/C", "methods_and_checks": ["Plane-wave PAW DFT, on perfect crystals at zero pressure, some of which may really be disordered, or stable only at another pressure or temperature. The main method is r²SCAN. Every method takes the main one's 0 K lattice. The transport is semiclassical, and the scattering isn't calculated: all states are assumed to have equal times. The mean is a third of the Hall tensor's trace, and is negative for electrons. Our Hall coefficients missed their lab check, which was fixed beforehand for equal paths. In 15 nonmagnetic compounds at room temperature, two of them silicides and none an aluminide, the main method's differed from the measured ones by a median 59%, with one sign wrong, and 5 of 14 elements' signs were wrong too. For equal times the compounds' differed by 57%, with no sign wrong. With the phonons' own scattering they differed by 39%, with no sign wrong, in the 14 that gave a value. Most of the measurements are of films or were read off figures, and three doubtful ones were left out. Other studies of three of our worst misses, which we looked for only afterwards, differ from those used by up to tenfold and lie nearer to ours, so these figures may overstate our errors up to twofold."], "members": [{"member": "LaSn (Cmcm)", "note": "In HSE06 the program warned of a possible lower state, with a gap or unpaired spins, though true metals can get that warning too. None was searched for. In r²SCAN its ρλ differs 7.5-fold between directions, so a polycrystal's Hall coefficient can lie far from this mean.", "r²SCAN": 6.21, "PBEsol": 5.24, "LAK": 6.68, "HSE06": 6.38, "r²SCAN with spin–orbit coupling": 6.09}, {"member": "La3Sn4 (Cmcm)", "note": "In HSE06 the program warned of a possible lower state, with a gap or unpaired spins, though true metals can get that warning too. None was searched for.", "r²SCAN": 16.2, "PBEsol": 14.3, "LAK": 15.1, "HSE06": 14.9, "r²SCAN with spin–orbit coupling": 16.4}, {"member": "La3Sn5 (Cmcm)", "note": "In HSE06 the program warned of a possible lower state, with a gap or unpaired spins, though true metals can get that warning too. None was searched for.", "r²SCAN": -8.24, "PBEsol": -7.92, "LAK": -8.48, "HSE06": -9.42, "r²SCAN with spin–orbit coupling": -8.07}, {"member": "LaSn2 (Cmmm)", "note": "In HSE06 the program warned of a possible lower state, with a gap or unpaired spins, though true metals can get that warning too. None was searched for.", "r²SCAN": 1.62, "PBEsol": 1.88, "LAK": 1.51, "HSE06": 1.2, "r²SCAN with spin–orbit coupling": 1.52}, {"member": "La3Sn7 (Cmmm)", "note": "In r²SCAN its bands' parts of the mean Hall coefficient for equal paths nearly cancel, so unequal scattering could change even its sign.", "r²SCAN": 2.61, "PBEsol": 1.89, "LAK": 2.48, "HSE06": 2.63, "r²SCAN with spin–orbit coupling": 4.95}, {"member": "La2Sn5 (Cmmm)", "note": "For a field along at least one axis, the Hall coefficient's sign depends on the scattering. In r²SCAN its bands' parts of the mean Hall coefficient for equal paths nearly cancel, so unequal scattering could change even its sign. In r²SCAN its ρλ differs 2-fold between directions, so a polycrystal's Hall coefficient can lie far from this mean.", "r²SCAN": 1.67, "PBEsol": 0.371, "LAK": 2.85, "HSE06": 1.15, "r²SCAN with spin–orbit coupling": 1.11}, {"member": "LaSn3 (Pm-3m)", "r²SCAN": -0.578, "PBEsol": -0.284, "LAK": -0.574, "HSE06": -0.389, "r²SCAN with spin–orbit coupling": 0.402}], "agreement": {"margin": 0.05, "all methods": {"on_each_member's_sign": {"agree": 6, "disagree": 1}, "on_each_pair's_order": {"agree": 18, "disagree": 2, "too_close_to_tell": 1}}, "PBEsol against r²SCAN": {"on_each_member's_sign": {"agree": 7, "disagree": 0}, "on_each_pair's_order": {"agree": 19, "disagree": 0, "too_close_to_tell": 2}, "mean_difference": -0.574, "mean_absolute_difference_as_percent_of_the_mean_size": 15.5, "mean_absolute_difference_in_changes_between_members_as_percent_of_their_mean_size": 12.6}, "LAK against r²SCAN": {"on_each_member's_sign": {"agree": 7, "disagree": 0}, "on_each_pair's_order": {"agree": 19, "disagree": 1, "too_close_to_tell": 1}, "mean_difference": 0.0106, "mean_absolute_difference_as_percent_of_the_mean_size": 8.7, "mean_absolute_difference_in_changes_between_members_as_percent_of_their_mean_size": 9.6}, "HSE06 against r²SCAN": {"on_each_member's_sign": {"agree": 7, "disagree": 0}, "on_each_pair's_order": {"agree": 20, "disagree": 0, "too_close_to_tell": 1}, "mean_difference": -0.434, "mean_absolute_difference_as_percent_of_the_mean_size": 10.2, "mean_absolute_difference_in_changes_between_members_as_percent_of_their_mean_size": 8.8}, "r²SCAN with spin–orbit coupling against r²SCAN": {"on_each_member's_sign": {"agree": 6, "disagree": 1}, "on_each_pair's_order": {"agree": 20, "disagree": 0, "too_close_to_tell": 1}, "mean_difference": 0.416, "mean_absolute_difference_as_percent_of_the_mean_size": 12.0, "mean_absolute_difference_in_changes_between_members_as_percent_of_their_mean_size": 12.7}}}, {"quantity": "the mean weak-field Hall coefficient at 295 K, for the phonons' own scattering, in 1e-10 m³/C", "methods_and_checks": ["Plane-wave PAW DFT, on perfect crystals at zero pressure, some of which may really be disordered, or stable only at another pressure or temperature. The main method is r²SCAN. The linearised Boltzmann equation was solved at 295 K, at each functional's own 0 K lattice and without spin–orbit coupling, with harmonic phonons and their couplings from density-functional perturbation theory. It leaves out thermal expansion, anharmonicity, defects and all other scattering. The mean is a third of the Hall tensor's trace, and is negative for electrons. Our Hall coefficients missed their lab check, which was fixed beforehand for equal paths. In 15 nonmagnetic compounds at room temperature, two of them silicides and none an aluminide, the main method's differed from the measured ones by a median 59%, with one sign wrong, and 5 of 14 elements' signs were wrong too. For equal times the compounds' differed by 57%, with no sign wrong. With the phonons' own scattering they differed by 39%, with no sign wrong, in the 14 that gave a value. Most of the measurements are of films or were read off figures, and three doubtful ones were left out. Other studies of three of our worst misses, which we looked for only afterwards, differ from those used by up to tenfold and lie nearer to ours, so these figures may overstate our errors up to twofold."], "members": [{"member": "LaSn (Cmcm)", "note": "In HSE06 the program warned of a possible lower state, with a gap or unpaired spins, though true metals can get that warning too. None was searched for. In r²SCAN its ρλ differs 7.5-fold between directions, so a polycrystal's Hall coefficient can lie far from this mean.", "r²SCAN": 6.14, "PBEsol": 5.98, "RPBE": 5.1}, {"member": "LaSn3 (Pm-3m)", "note": "In r²SCAN, PBEsol and RPBE the program puts the Hall tensor's numerical error at over 5%.", "r²SCAN": -0.249, "PBEsol": -0.039, "RPBE": -0.05}], "agreement": {"margin": 0.05, "all methods": {"on_each_member's_sign": {"agree": 1, "disagree": 0, "too_close_to_tell": 1}, "on_each_pair's_order": {"agree": 1, "disagree": 0}}, "PBEsol against r²SCAN": {"on_each_member's_sign": {"agree": 1, "disagree": 0, "too_close_to_tell": 1}, "on_each_pair's_order": {"agree": 1, "disagree": 0}, "mean_difference": 0.025, "mean_absolute_difference_as_percent_of_the_mean_size": 5.8, "mean_absolute_difference_in_changes_between_members_as_percent_of_their_mean_size": 5.8}, "RPBE against r²SCAN": {"on_each_member's_sign": {"agree": 1, "disagree": 0, "too_close_to_tell": 1}, "on_each_pair's_order": {"agree": 1, "disagree": 0}, "mean_difference": -0.42, "mean_absolute_difference_as_percent_of_the_mean_size": 19.4, "mean_absolute_difference_in_changes_between_members_as_percent_of_their_mean_size": 19.4}}}, {"quantity": "the transverse magnetoresistance at 295 K, in 10 T and for a path of 10 nm, in %", "methods_and_checks": ["Plane-wave PAW DFT, on perfect crystals at zero pressure, some of which may really be disordered, or stable only at another pressure or temperature. The main method is r²SCAN. Every method takes the main one's 0 K lattice. The transport is semiclassical, and the scattering isn't calculated: all states are assumed to have equal paths. It's a mean over three axes at right angles, and has no lab check."], "members": [{"member": "LaSn (Cmcm)", "note": "In HSE06 the program warned of a possible lower state, with a gap or unpaired spins, though true metals can get that warning too. None was searched for.", "r²SCAN": 1.1, "PBEsol": 1.2, "LAK": 0.96, "HSE06": 0.95, "r²SCAN with spin–orbit coupling": 1.2}, {"member": "La3Sn4 (Cmcm)", "note": "In HSE06 the program warned of a possible lower state, with a gap or unpaired spins, though true metals can get that warning too. None was searched for.", "r²SCAN": 2.1, "PBEsol": 2.4, "LAK": 2.1, "HSE06": 1.9, "r²SCAN with spin–orbit coupling": 2.8}, {"member": "La3Sn5 (Cmcm)", "note": "In HSE06 the program warned of a possible lower state, with a gap or unpaired spins, though true metals can get that warning too. None was searched for.", "r²SCAN": 4.7, "PBEsol": 5.2, "LAK": 4.8, "HSE06": 4.7, "r²SCAN with spin–orbit coupling": 4.3}, {"member": "LaSn2 (Cmmm)", "note": "In HSE06 the program warned of a possible lower state, with a gap or unpaired spins, though true metals can get that warning too. None was searched for.", "r²SCAN": 2.8, "PBEsol": 2.8, "LAK": 2.7, "HSE06": 2.6, "r²SCAN with spin–orbit coupling": 2.3}, {"member": "La3Sn7 (Cmmm)", "r²SCAN": 7.4, "PBEsol": 7.6, "LAK": 7.5, "HSE06": 7.5, "r²SCAN with spin–orbit coupling": 5.9}, {"member": "La2Sn5 (Cmmm)", "r²SCAN": 11.0, "PBEsol": 12.0, "LAK": 11.0, "HSE06": 11.0, "r²SCAN with spin–orbit coupling": 9.9}, {"member": "LaSn3 (Pm-3m)", "r²SCAN": 2.3, "PBEsol": 2.7, "LAK": 2.2, "HSE06": 2.5, "r²SCAN with spin–orbit coupling": 2.0}], "agreement": {"margin": 0.01, "all methods": {"on_each_member's_sign": {"agree": 7, "disagree": 0}, "on_each_pair's_order": {"agree": 19, "disagree": 2}}, "PBEsol against r²SCAN": {"on_each_member's_sign": {"agree": 7, "disagree": 0}, "on_each_pair's_order": {"agree": 21, "disagree": 0}, "mean_difference": 0.357, "mean_absolute_difference_as_percent_of_the_mean_size": 8.0, "mean_absolute_difference_in_changes_between_members_as_percent_of_their_mean_size": 9.4}, "LAK against r²SCAN": {"on_each_member's_sign": {"agree": 7, "disagree": 0}, "on_each_pair's_order": {"agree": 21, "disagree": 0}, "mean_difference": -0.02, "mean_absolute_difference_as_percent_of_the_mean_size": 1.7, "mean_absolute_difference_in_changes_between_members_as_percent_of_their_mean_size": 2.9}, "HSE06 against r²SCAN": {"on_each_member's_sign": {"agree": 7, "disagree": 0}, "on_each_pair's_order": {"agree": 21, "disagree": 0}, "mean_difference": -0.0357, "mean_absolute_difference_as_percent_of_the_mean_size": 2.7, "mean_absolute_difference_in_changes_between_members_as_percent_of_their_mean_size": 4.6}, "r²SCAN with spin–orbit coupling against r²SCAN": {"on_each_member's_sign": {"agree": 7, "disagree": 0}, "on_each_pair's_order": {"agree": 19, "disagree": 2}, "mean_difference": -0.429, "mean_absolute_difference_as_percent_of_the_mean_size": 14.6, "mean_absolute_difference_in_changes_between_members_as_percent_of_their_mean_size": 21.5}}}]}